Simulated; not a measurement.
{"formula": "Sc3CoCu2", "space_group": "P4/mmm", "property": "magnetic moments under pressure", "method": {"name": "r²SCAN, from cells of slightly less and more volume with the shape and atoms relaxed, at 0 K", "program": "dft", "known_error": "In our tests of r²SCAN on three strongly magnetic metals, the net moment's fall with pressure was within 12% of the measured one in two of them, but three times too small in YFe₂, and in 29 crystals whose d ln m/d ln V was 1 or more, another meta-GGA found no magnetic order in half, and typically differed by a factor of two in the rest."}, "notes": ["The remaining notes are on the crystal's structure and ground state.", "r²SCAN can give a metal moments that are too large, or that the real one lacks, and can choose the wrong order."], "values": {"log_moment_slope_with_log_volume": 1.62, "hydrostatic_bulk_modulus_GPa": 96.7}, "structure": {"cell": {"a": 3.203, "c": 9.654}, "sites": [["Sc", "1a", 0, 0, 0], ["Sc", "2g", 0, 0, 0.3419], ["Co", "1d", 0.5, 0.5, 0.5], ["Cu", "2h", 0.5, 0.5, 0.1714]], "relaxed_in": "r²SCAN", "starting_structure": "a calculated one from the Open Quantum Materials Database"}, "ground_state": {"method": "r²SCAN", "program": "dft", "energy_above_hull_meV_per_atom": 0, "magnetic_order": "antiferromagnetic"}, "notes_on_the_results": {"notes": ["With 2% less and more volume (steps of 0.02 in ln V), and the shape and atoms relaxed, in the same magnetic order, the pressure changes by +2.01 and −1.85 GPa, which is a bulk modulus of 96.7 GPa. Each 1% of volume changes a by 0.34% and c by 0.31%.", "The integral of the spin density's size, which is 0.39 μB per atom, changes by −3.29% when squeezed and by +3.19% when stretched, so d ln m/d ln V is 1.62."]}, "run_times": {"this_property": ["r²SCAN relaxation in a fixed cell, 7 runs (12 atoms, 484 k-points, spin-polarised): from 23 s (1 step) to 50 s (4 steps) on 16 vCPUs (AMD EPYC), summing to 3.7 min."]}}